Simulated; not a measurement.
{"formula": "Y2Mg3In4", "space_group": "Cmce", "property": "electric field gradients and quadrupole couplings", "method": {"name": "r²SCAN", "program": "dft", "known_error": "In our tests on 74 crystals, 83 quadrupole couplings of various elements lay typically 10% from the measured ones, and within 25% four times in five, though small ones can be far off."}, "notes": ["The gradients are for atoms at rest. Vzz is the tensor's principal value of largest size. A coupling is the size of eQVzz/h, for the isotope's tabulated quadrupole moment Q (Stone, IAEA, INDC(NDS)-0833, 2021). A site's number counts its element's sites in the structure's order.", "Spin–orbit coupling is left out, which can move the gradients at and beside In. In our tests it moved some heavy elements' by next to nothing, and Bi's in Bi₂Se₃ by over half."], "caution": "Some of these results are doubtful; see the notes after them.", "values": {"sites": {"Y": {"Vzz_1e21_V_per_m2": 4.73, "asymmetry": 0.09}, "Mg1": {"Vzz_1e21_V_per_m2": 0.15, "asymmetry": 0.53, "isotope": "25Mg", "quadrupole_coupling_size_MHz": 0.738, "highest_NQR_line_MHz": 0.211}, "Mg2": {"Vzz_1e21_V_per_m2": 1.11, "asymmetry": 0.21, "isotope": "25Mg", "quadrupole_coupling_size_MHz": 5.35, "highest_NQR_line_MHz": 1.59}, "In1": {"Vzz_1e21_V_per_m2": 9.81, "asymmetry": 0.57, "Vzz_axis": "at 41° to its shortest bond (to Mg)", "isotope": "115In", "quadrupole_coupling_size_MHz": 183, "highest_NQR_line_MHz": 29.7}, "In2": {"Vzz_1e21_V_per_m2": 6.6, "asymmetry": 0.52, "Vzz_axis": "at 37° to its shortest bond (to Mg)", "isotope": "115In", "quadrupole_coupling_size_MHz": 123, "highest_NQR_line_MHz": 20.1}}}, "structure": {"cell": {"a": 6.333, "b": 16.954, "c": 8.226}, "sites": [["Y", "8f", 0, 0.0997, 0.3976], ["Mg", "4a", 0, 0, 0], ["Mg", "8e", 0.25, 0.2641, 0.25], ["In", "8e", 0.25, 0.4371, 0.25], ["In", "8f", 0, 0.1697, 0.0222]], "relaxed_in": "r²SCAN", "starting_structure": "a calculated one from the Alexandria database"}, "ground_state": {"method": "r²SCAN", "program": "dft", "energy_above_hull_meV_per_atom": 95, "magnetic_order": "none"}, "notes_on_the_results": {"notes": ["By Löwdin's projections, In1's p orbital along the axis of Vzz holds 0.74 electrons, and the two across it 0.98 each on average; In2's p orbital along the axis of Vzz holds 0.89 electrons, and the two across it 1.04 each on average. These counts move charge from anions to cations, so they compare only between sites with like neighbours, and to about 0.03 electron. In our tests such counts followed large changes of a gradient, but not always those of about 10%.", "At Y, Mg1 and Mg2, a coarser mesh of k-points may change the gradient by up to a quarter, or by 0.04 × 10²¹ V/m² where it is small."]}, "run_times": {"this_property": ["r²SCAN single point with electric field gradients, 2 runs (18 atoms): 18 s (216 k-points) and 36 s (400 k-points) on 16 vCPUs (Intel Xeon).", "r²SCAN single point (18 atoms, 216 k-points): 27 s on 16 vCPUs (Intel Xeon).", "Together these used 22 vCPU-minutes."]}}